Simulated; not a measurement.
{"formula": "FeIrAl2", "space_group": "Fm-3m", "property": "orbital make-up of the electronic states", "method": {"name": "r²SCAN, with Löwdin's projections of the states", "program": "our DFT code", "known_error": "In our tests on 61 crystals, our DFT code and VASP agreed within 0.05 eV on a centre and 1 point on a share nine times in ten, but another choice of orbitals often changes a share by 10 to 60% of itself, and typically moves a centre by 0.1 eV, or by 0.3 for an early metal's d and 0.7 for a metal's p."}, "notes": ["Our DFT code projects the states on free atoms' orbitals, made orthogonal by Löwdin's method, and our own script averages over energy, so counts and shares are approximate.", "A shell's centre is the mean energy of the middle 80% of its filled states, over all its element's atoms, and its marks are the means around their 10% and 90% points. Its count includes its share of the bonds, so a formally empty shell has one too.", "Energies are from the Fermi level, and states are counted down to −12 eV, or −17 for Al 3p. A shell may have gaps between its marks, so its centre is a mean and needn't be a level. Weight in a distant band can pull a mark far out, and the centre too.", "Densities of states are of both spins, and are converged to about 5%, except beside narrow peaks and in dips. Those at the Fermi level are averaged over about 0.1 eV, so beside a steep edge they take in its tail.", "The rest of the states lies in shells that aren't named, such as most elements' outer s, or in no orbital, as between the atoms. Most metals' empty p shells aren't projected on, so their neighbours' counts and shares take in part of that weight.", "These states are calculated without spin–orbit coupling, which would split Ir 5d.", "The remaining notes are on the crystal's structure and ground state.", "r²SCAN puts the magnetic metals Cr, Fe and Co too low in energy beside many of their compounds, so one that has been made can seem unstable, most of all where that element is among its competing phases.", "r²SCAN can give a metal moments that are too large, or that the real one lacks, and can choose the wrong order."], "structure": {"cell": {"a": 5.88}, "sites": [["Fe", "4a", 0, 0, 0], ["Ir", "4b", 0.5, 0.5, 0.5], ["Al", "8c", 0.25, 0.25, 0.25]], "relaxed_in": "r²SCAN", "starting_structure": "a calculated one from the Open Quantum Materials Database"}, "values": {"filled_shells": {"Fe 3d": {"electrons_per_atom": 7.1, "centre_eV": -1.26, "lower_mark_eV": -3.8, "upper_mark_eV": -0.2}, "Ir 5d": {"electrons_per_atom": 8.2, "centre_eV": -3.37, "lower_mark_eV": -5.7, "upper_mark_eV": -1.2}, "Al 3p": {"electrons_per_atom": 2.2, "centre_eV": -4.35, "lower_mark_eV": -8.2, "upper_mark_eV": -1.2}}, "states_at_the_fermi_level_per_eV_per_atom": 0.57, "mean_states_per_eV_per_atom_in_ranges_from_the_fermi_level": {"−1.5 to 0 eV": 1.12, "−0.3 to 0 eV": 1.07, "0 to 0.3 eV": 0.31, "0 to 1.5 eV": 0.34}, "shares_at_the_fermi_level_percent": {"Fe 3d": 68, "Ir 5d": 16, "Al 3p": 10, "the rest": 6}, "states_at_the_fermi_level_per_eV_per_atom_of_its_element": {"Fe 3d": 1.55, "Ir 5d": 0.36, "Al 3p": 0.12}}, "ground_state": {"method": "r²SCAN", "program": "our DFT code", "energy_above_hull_meV_per_atom": 40, "magnetic_order": "antiferromagnetic"}, "notes_on_the_results": {"notes": ["Within 1.5 eV of the Fermi level the density of states, per eV and atom and averaged over about 0.1 eV, is highest (1.56) at −1.10 eV. It stays above half of that from −2.08 to −0.83 eV, which reaches beyond those 1.5 eV. Within 1.5 eV of the Fermi level it is lowest (0.14) at +0.85 eV."]}, "run_times": {"this_property": ["Our DFT code, r²SCAN single point with density of states (8 atoms, 10×10×10 k-mesh, 19×19×19 k-mesh for the density of states, spin-polarised): 29 s on 16 vCPUs (AMD EPYC)."]}}